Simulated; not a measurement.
{"formula": "Ge5Si11", "space_group": "P1", "property": "dielectric response", "method": {"name": "r²SCAN perturbation theory, at 0 K", "program": "dft", "known_error": "In our tests against measurements, in r²SCAN, electronic permittivities of main-group and closed-shell compounds were typically 4% too high (65 crystals), and static ones under 20 were 4% off (85, mostly measured at room temperature)."}, "notes": ["In our tests on crystals that have gaps under 1.5 eV and no Pb or Bi, the electronic permittivity was up to 40% off.", "The indices and the reflectance, at normal incidence, hold well below the gap and above the vibrations, and the polarisability is by Clausius and Mossotti's relation. A single permittivity is a mean over directions, and the single index and the reflectance follow from the mean electronic permittivity. The principal indices are listed lowest first, and the birefringence is their spread.", "Tensors have x along a and y in the plane of a and b, and a Born tensor is that of the atom at its site's listed position, with a row for each direction of the field. An element's sites are numbered in the structure's order.", "The listed frequencies are harmonic, at Γ and transverse, with each degenerate set given once. Stability away from Γ wasn't calculated.", "The static permittivity is for a cell that keeps its shape, so it leaves out any part from a piezoelectric strain."], "caution": "Some of these results are doubtful; see the notes after them.", "structure": {"cell": {"a": 6.746, "b": 10.303, "c": 10.304, "alpha": 81.78, "beta": 83.73, "gamma": 70.9}, "sites": [["Ge", "1a", 0, 0, 0], ["Ge", "1a", 0.0012, 0.2508, 0.2502], ["Ge", "1a", 0.0026, 0.8747, 0.3741], ["Ge", "1a", 0.3693, 0.6746, 0.7389], ["Ge", "1a", 0.3714, 0.4253, 0.4812], ["Ge", "1a", 0.3719, 0.0438, 0.6136], ["Ge", "1a", 0.4946, 0.4347, 0.6924], ["Ge", "1a", 0.5025, 0.1852, 0.4356], ["Ge", "1a", 0.8723, 0.7317, 0.5513], ["Ge", "1a", 0.8784, 0.3564, 0.674], ["Si", "1a", 0.0007, 0.6251, 0.1264], ["Si", "1a", 0.0001, 0.375, 0.8794], ["Si", "1a", 0.3711, 0.2931, 0.8656], ["Si", "1a", 0.3738, 0.547, 0.1103], ["Si", "1a", 0.3793, 0.17, 0.2312], ["Si", "1a", 0.3799, 0.7965, 0.3584], ["Si", "1a", 0.379, 0.9192, 0.9876], ["Si", "1a", 0.4967, 0.8105, 0.562], ["Si", "1a", 0.4994, 0.3132, 0.0637], ["Si", "1a", 0.4984, 0.0608, 0.8182], ["Si", "1a", 0.5018, 0.9369, 0.188], ["Si", "1a", 0.502, 0.5654, 0.3093], ["Si", "1a", 0.5016, 0.6868, 0.9424], ["Si", "1a", 0.8707, 0.2367, 0.0467], ["Si", "1a", 0.8692, 0.9836, 0.7971], ["Si", "1a", 0.8729, 0.8577, 0.1716], ["Si", "1a", 0.8732, 0.4874, 0.2966], ["Si", "1a", 0.874, 0.608, 0.9261], ["Si", "1a", 0.878, 0.1089, 0.4239], ["Si", "1a", 0.9922, 0.7503, 0.7564], ["Si", "1a", 0.9958, 0.4991, 0.4983], ["Si", "1a", 0.9956, 0.1209, 0.6269]], "relaxed_in": "r²SCAN", "starting_structure": "a calculated one from the Open Quantum Materials Database"}, "values": {"static_permittivity": 12.6, "electronic_permittivity": 12.6, "ionic_permittivity": 0.02, "refractive_index": 3.55, "principal_refractive_indices": [3.548, 3.55, 3.555], "birefringence": 0.007, "reflectance_below_the_gap": 0.314, "electronic_polarisability_Å3_per_formula_unit": 63.4, "static_permittivity_tensor": [[12.6, 0, 0], [0, 12.6, 0], [0, 0, 12.6]], "electronic_permittivity_tensor": [[12.6, 0, 0], [0, 12.6, 0], [0, 0, 12.6]], "born_charges_e": [{"site": "Ge1", "mean": 0.04, "tensor": [[0.04, 0, 0.01], [0, 0.03, -0.01], [-0.04, -0.02, 0.04]]}, {"site": "Ge2", "mean": 0.0, "tensor": [[-0.02, -0.02, -0.06], [-0.01, 0, -0.03], [0.06, 0.02, 0.03]]}, {"site": "Ge3", "mean": 0.07, "tensor": [[0.06, 0.03, -0.08], [0.06, 0.06, -0.05], [-0.01, -0.03, 0.1]]}, {"site": "Ge4", "mean": 0.02, "tensor": [[-0.05, -0.01, -0.07], [0.02, 0.1, -0.05], [0.06, 0.05, 0.01]]}, {"site": "Ge5", "mean": 0.07, "tensor": [[-0.01, 0.01, 0.12], [0.01, 0.1, 0.09], [0.02, 0.04, 0.1]]}, {"site": "Ge6", "mean": 0.05, "tensor": [[0.04, 0.07, -0.04], [0.02, 0.02, -0.02], [-0.04, -0.06, 0.1]]}, {"site": "Ge7", "mean": 0.19, "tensor": [[0.25, -0.04, 0.08], [-0.05, 0.19, 0.11], [0.04, 0.01, 0.13]]}, {"site": "Ge8", "mean": 0.09, "tensor": [[0.02, 0.05, -0.06], [0.03, 0.16, -0.1], [-0.06, 0, 0.07]]}, {"site": "Ge9", "mean": 0.01, "tensor": [[0, 0.03, -0.03], [0.06, -0.01, -0.06], [-0.07, -0.07, 0.05]]}, {"site": "Ge10", "mean": 0.03, "tensor": [[0.11, -0.05, -0.06], [-0.04, -0.01, -0.05], [0.04, 0.05, 0]]}, {"site": "Si1", "mean": -0.05, "tensor": [[-0.07, 0, -0.01], [-0.02, -0.07, -0.02], [0.01, 0.03, -0.03]]}, {"site": "Si2", "mean": -0.03, "tensor": [[-0.05, -0.03, 0.13], [0.04, -0.06, 0], [-0.03, 0.04, 0.03]]}, {"site": "Si3", "mean": -0.07, "tensor": [[-0.11, 0.01, -0.1], [0.03, -0.08, -0.09], [0, 0, -0.02]]}, {"site": "Si4", "mean": -0.03, "tensor": [[-0.02, 0.01, 0], [0.02, -0.02, -0.01], [0.03, 0.02, -0.04]]}, {"site": "Si5", "mean": 0.01, "tensor": [[0.1, -0.04, 0.06], [-0.02, -0.07, 0.05], [0.04, -0.02, 0.01]]}, {"site": "Si6", "mean": -0.05, "tensor": [[0, -0.03, 0.04], [-0.05, -0.06, 0.06], [-0.02, -0.03, -0.1]]}, {"site": "Si7", "mean": -0.01, "tensor": [[0.05, -0.03, 0.01], [-0.03, -0.04, -0.03], [-0.04, 0.01, -0.05]]}, {"site": "Si8", "mean": 0.03, "tensor": [[0.06, -0.04, 0.01], [-0.01, 0.07, 0], [-0.1, 0.01, -0.03]]}, {"site": "Si9", "mean": -0.09, "tensor": [[-0.1, 0.04, -0.02], [-0.02, -0.07, 0.01], [0.02, 0, -0.1]]}, {"site": "Si10", "mean": -0.03, "tensor": [[-0.02, 0.04, 0.03], [-0.05, -0.06, 0.07], [0.09, 0, 0]]}, {"site": "Si11", "mean": -0.12, "tensor": [[-0.16, -0.01, -0.04], [0, -0.1, -0.07], [0.02, 0.02, -0.09]]}, {"site": "Si12", "mean": -0.05, "tensor": [[-0.05, 0.01, -0.07], [0.07, -0.07, -0.07], [-0.02, -0.01, -0.02]]}, {"site": "Si13", "mean": -0.01, "tensor": [[-0.02, -0.04, 0.07], [0.05, -0.06, 0.04], [0, -0.05, 0.04]]}, {"site": "Si14", "mean": 0.05, "tensor": [[-0.01, 0.01, 0.06], [0.02, 0.1, 0.07], [0.03, 0.03, 0.05]]}, {"site": "Si15", "mean": -0.06, "tensor": [[-0.1, -0.04, -0.01], [0.05, -0.08, -0.03], [0.1, 0.05, -0.01]]}, {"site": "Si16", "mean": 0.05, "tensor": [[0.04, 0.03, 0.01], [0.01, 0, -0.01], [0.03, -0.01, 0.1]]}, {"site": "Si17", "mean": -0.05, "tensor": [[-0.07, 0, 0.07], [-0.01, 0.01, 0.01], [-0.06, 0.03, -0.09]]}, {"site": "Si18", "mean": -0.07, "tensor": [[-0.07, 0.02, -0.03], [-0.03, -0.06, 0.02], [0.01, -0.05, -0.07]]}, {"site": "Si19", "mean": 0.02, "tensor": [[0.04, 0, 0.01], [-0.04, 0.06, 0.03], [-0.09, -0.04, -0.04]]}, {"site": "Si20", "mean": 0.01, "tensor": [[0.1, 0.04, 0.07], [-0.08, -0.06, 0], [0.06, 0.05, -0.01]]}, {"site": "Si21", "mean": 0.02, "tensor": [[0.03, 0.02, -0.13], [-0.04, 0.08, 0.06], [-0.01, -0.1, -0.04]]}, {"site": "Si22", "mean": -0.05, "tensor": [[-0.02, -0.08, 0.06], [0.02, 0.02, 0.06], [-0.05, 0.02, -0.14]]}], "infrared_active_frequencies_cm-1": [85, 88, 90, 95, 100, 103, 106, 108, 115, 117, 120, 124, 125, 128, 131, 132, 141, 144, 147, 150, 157, 160, 165, 171, 179, 181, 184, 187, 189, 198, 199, 205, 213, 224, 241, 246, 248, 255, 260, 263, 269, 274, 280, 284, 289, 294, 299, 303, 324, 327, 333, 338, 346, 358, 370, 372, 376, 379, 384, 387, 387, 390, 392, 395, 395, 402, 405, 407, 414, 415, 422, 429, 436, 438, 444, 452, 453, 454, 459, 463, 465, 467, 470, 471, 472, 476, 478, 480, 482, 483, 493, 497, 499], "permittivity_that_each_adds": [0.0, 0.0, 0.0, 0.0, 0.0, 0.0, 0.0, 0.0, 0.0, 0.0, 0.0, 0.0, 0.0, 0.0, 0.0, 0.0, 0.0, 0.0, 0.0, 0.0, 0.0, 0.0, 0.0, 0.0, 0.0, 0.0, 0.0, 0.0, 0.0, 0.0, 0.0, 0.0, 0.0, 0.0, 0.0, 0.0, 0.0, 0.0, 0.0, 0.0, 0.0, 0.0, 0.0, 0.0, 0.0, 0.0, 0.0, 0.0, 0.0, 0.0, 0.0, 0.0, 0.0, 0.0, 0.0, 0.0, 0.0, 0.0, 0.0, 0.0, 0.0, 0.0, 0.0, 0.0, 0.0, 0.0, 0.0, 0.0, 0.0, 0.0, 0.0, 0.0, 0.0, 0.0, 0.0, 0.0, 0.0, 0.0, 0.0, 0.0, 0.0, 0.0, 0.0, 0.0, 0.0, 0.0, 0.0, 0.0, 0.0, 0.0, 0.0, 0.0, 0.0], "other_optical_frequencies_cm-1": [], "highest_polar_longitudinal_frequency_cm-1": 499}, "ground_state": {"method": "r²SCAN", "program": "dft", "energy_above_hull_meV_per_atom": 7, "magnetic_order": "none"}, "notes_on_the_results": {"notes": ["The k-mesh may be coarse for the vibrations. It wasn't refined further, since a small error in their forces would change the static permittivity by under 4%.", "The least direct gap is only 1.07 eV in r²SCAN, whose gaps are usually too narrow, so the electronic permittivity and the figures that grow with it may be too large. In our tests r²SCAN's ε∞ was 7% above measurement in GaAs, but 29% in Cu₂O, whose band edge has d states.", "The lowest optical vibration's kinetic energy is 80% Ge and 20% Si, and the highest one's 99% Si.", "The remaining notes are on the crystal's structure and ground state.", "At its size, the gap in r²SCAN is typically 20 to 40% too narrow, by our tests, and can be under half the real one."]}, "run_times": {"this_property": ["r²SCAN DFPT Γ-point phonons, permittivity and Born charges with their ground state (32 atoms, 40 k-points, 105-point k-mesh for the density and further k-points of its own for the field's response): 24 min on 16 vCPUs (AMD EPYC)."]}}